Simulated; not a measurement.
{"formula": "NaTa3O8", "space_group": "Ibam", "property": "point defect", "of": {"defect": "Na vacancy"}, "method": {"name": "HSE06 supercell at one k-point, with the atoms held where r²SCAN left them after a search in PBEsol, and corrected for its size", "program": "VASP 6.6.1, with our DFT code for the band gap and the permittivities, and pydefect 0.10.1 for the correction"}, "notes": ["Charges from +3 to −1 were calculated, in a supercell of 96 atoms whose images lie 10.1 Å apart. There, at one mean-value k-point, away from Γ, VASP relaxed 16 defect structures with PBEsol, and then, with r²SCAN, the best at each charge that the defect held. A relaxation stops, often at its first step in the second functional, once it is predicted to gain under 4 meV more in the first or 8 meV in the second, and that gain is counted. One that runs out of steps may have up to 50 meV left. The size correction (after Kumagai and Oba) uses a static permittivity of 22 to 74 by axis.", "VASP then ran HSE06 on four of the defect's structures and on the perfect cell, with the atoms held. Those are the states that were stable in r²SCAN or might become so, and the hybrid hasn't tested any other charge. The valence-band top is the perfect cell's highest level, moved by r²SCAN's step from its k-point to the true top, and the gap of 4.2 eV is HSE06's by our DFT code. These values leave out spin–orbit coupling, which hardly changes the ground state's gap.", "Only the nearest neighbours are listed, so longer bonds may be left out.", "In such a compound of Ta, HSE06's gap may be too wide as well as too narrow, and the levels' depths err with it.", "The remaining notes are on the crystal's structure and ground state.", "A real form can lie above another if it is made at high pressure or temperature. DFT can also misrank two forms, as r²SCAN puts rutile above anatase, and hcp Co above bcc.", "In a wide-gap oxide of Ti, V, Nb, Ta, Mo or W, the gap in r²SCAN is typically 0 to 15% below the measured edge of absorption, by our tests."], "caution": "Some of these results are doubtful; see the notes after them.", "values": {"host_band_gap_eV": 4.23, "stable_charges": null, "transition_levels": [{"charges": "+2/-1", "above_valence_band_eV": null, "below_conduction_band_eV": null}]}, "structure": {"cell": {"a": 7.244, "b": 10.411, "c": 7.024}, "sites": [["Na", "4a", 0, 0, 0.25], ["Ta", "4b", 0.5, 0, 0.25], ["Ta", "8j", 0.2395, 0.2628, 0], ["O", "8j", 0.0112, 0.8272, 0], ["O", "8j", 0.115, 0.4298, 0], ["O", "16k", 0.1947, 0.358, 0.2968]], "relaxed_in": "r²SCAN", "starting_structure": "a measured one from the Crystallography Open Database"}, "ground_state": {"method": "r²SCAN", "program": "our DFT code", "energy_above_hull_meV_per_atom": 8, "magnetic_order": "none"}, "notes_on_the_results": {"notes": ["The study in r²SCAN has these doubts. The closed shell at a charge of +1 came out unstable beside a stable open one, from whose structure it wasn't started. So a lower form or spin of it may have been missed, and its energy and levels aren't settled. With the Fermi level at the valence-band top, Ta on Na's site and a distant vacancy of Ta together cost 4.1 eV less, so there this vacancy may turn into such a pair. The hybrid ran only on its structures, so a level beside a charge of +1 isn't settled here either.", "As the Fermi level rises through the gap, the defect's charge seems to go from +2 to −1. (+2/−1) isn't settled, and came out 0.90 eV above the valence-band top and 3.33 eV below the conduction-band bottom. It takes more than one electron at once (negative U), and there the charge +1 lies 0.11 eV higher and 0 lies 0.43 eV higher.", "Counting from the valence-band top, the study from r²SCAN's energies, in the same gap, has (+2/−1) at 0.83 eV. Not all of that study's levels are settled.", "At a charge of −1, its 8 nearest O (at first 2.52 to 2.68 Å away) move about 0.1 Å outwards. At a charge of +2, with one unpaired electron and 89% of the atoms' spin on two O, one O atom nearby moves 1.5 Å, and then has 1 O at 1.37 Å, while one other O atom moves 0.9 Å.", "At a charge of +2, HSE06 leaves a force of 2.0 eV/Å, net of any in the perfect cell, on an atom, so that state might gain up to some tenths of an eV by relaxing.", "The remaining notes are on the crystal's structure and ground state.", "The crystal lies 8 meV per atom above another structure of this formula, one built by analogy with a form of LiTa₃O₈, in space group C2/c."], "on_the_method": {"known_error": "This sort of defect wasn't checked systematically, but donors' levels deeper than 0.1 eV were 0.3 eV from measured ones on average, and anion vacancies' 0.5 eV."}}, "run_times": {"this_property": ["Our DFT code, r²SCAN single point (24 atoms, 48 k-points): 17 s on 4 vCPUs (Intel Xeon Platinum 8488C).", "Our DFT code, HSE06 single point with band energies (24 atoms, 3×3×3 k-mesh, bands at 3 k-points): 69 s on 16 vCPUs (Intel Xeon).", "Our DFT code, r²SCAN single point with band energies (24 atoms, 4×4×4 k-mesh, bands at 4 k-points): 18 s on 4 vCPUs (Intel Xeon).", "Our DFT code, r²SCAN DFPT Γ-point phonons, permittivity and Born charges with their ground state (24 atoms, 48 k-points, further k-points of its own for the field's response): 2.7 min on 4 vCPUs (Intel Xeon 6975P-C).", "pydefect, finite-size charge corrections, 27 runs: 2 to 4 s each on 4 vCPUs, summing to 58 s.", "Its runs, timed or not, include those on the perfect crystal, and the semilocal search for the defect's structures."]}}